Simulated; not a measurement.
{"formula": "CrCl3", "space_group": "C2/m", "property": "relaxed structure and ground state", "method": {"name": "r²SCAN0", "program": "dft", "in_general": "The crystal is relaxed with density functional theory in a plane-wave PAW code, using r²SCAN0, a hybrid of r²SCAN with a quarter of exact exchange, with spin. DFT starts from a learned potential's guess (PET-MAD or PET-OMat) where that lies near the starting structure, and from the starting structure too where the guess goes far. A few collinear magnetic orders are tried wherever a moment survives, and the relaxation keeps the starting symmetry unless such an order lowers it. All this is at 0 K, for perfectly ordered crystals, without zero-point energy, spin–orbit coupling, a Hubbard U or long-range dispersion forces. Here r²SCAN relaxes each crystal first and searches its magnetic orders. r²SCAN0 then relaxes it again on a coarser k-mesh, and its energy is corrected to the usual mesh by the change that r²SCAN shows between the two. In HSE06, where we tested it, that leaves an error of about 2 meV per atom in an insulator, and up to 20 in a metal. Where both functionals give a crystal no moments and a gap of over 0.15 eV, and r²SCAN shows that the coarser mesh displaces its structure, that is corrected in the same way.", "caveats": ["An early structure has it in P3₂12. This is the accepted one at room temperature, in C2/m."]}, "values": {"volume_Å3_per_atom": 23.62, "density_g_per_cm3": 2.78, "formation_energy_eV_per_atom": -1.635, "band_gap_eV": 5.21, "least_direct_gap_eV": 5.29, "magnetic_order": "ferromagnetic", "net_spin_moment_μB_per_formula_unit": 3.0, "largest_atomic_spin_moment_μB": 2.77}, "structure": {"cell": {"a": 6.001, "b": 10.391, "c": 6.361, "beta": 107.68}, "sites": [["Cr", "4g", 0, 0.1666, 0], ["Cl", "4i", 0.2137, 0, 0.22], ["Cl", "8j", 0.2488, 0.3218, 0.2191]], "relaxed_in": "r²SCAN0", "starting_structure": "a calculated one from the Materials Project", "before_relaxation": {"space_group": "C2/m", "cell": {"a": 6, "b": 10.383, "c": 6.29, "beta": 107.49}, "sites": [["Cr", "4g", 0, 0.1667, 0], ["Cl", "4i", 0.2135, 0, 0.2234], ["Cl", "8j", 0.2481, 0.3222, 0.2224]]}}, "notes_on_the_results": {"notes": ["Relaxed CrCl₃: space group C2/m, 8 atoms in the primitive cell, 23.62 Å³ per atom, 2.78 g/cm³", "Neighbours: Cr has 6 Cl at 2.35 Å [CrCl₆ octahedron, angles 85 to 93°]. Cl1 has 2 Cr at 2.35 Å (95° apart). Cl2 has 2 Cr at 2.35 Å (95° apart). The shortest Cr–Cr distance is 3.46 Å.", "The strongest bonds, judged by their lengths, form layers, and the shortest contact between those is Cl–Cl at 3.87 Å.", "Formation energy: −1.635 eV per atom, from antiferromagnetic bcc Cr (space group Im-3m) and Cl₂ molecules.", "Magnetism: undecided, since r²SCAN0 can't rank its best parallel and opposed orders. The results here are for the one that is ferromagnetic, with a net moment of 3.00 μB per formula unit (μ₀M = 0.370 T). The moments within atomic spheres, whose radii are about 0.4 of each atom's shortest bond and so grow with it, are Cr 2.77 μB. r²SCAN searched the magnetic orders from 15 collinear starts, and its best with opposed spins was then relaxed in r²SCAN0, as were parallel spins. In r²SCAN0 it lies 0.1 meV per Cr below them, which is too little to rank them. In r²SCAN itself, the best order with opposed spins lies within 0.1 meV per Cr of parallel spins.", "r²SCAN had relaxed the crystal to 23.56 Å³ per atom.", "Band gap (r²SCAN0): 5.21 eV, indirect, from a point near k = (0.33, 1, −0.33) to a point near k = (0.15, 1, 0.36). Both edges belong to the majority spin. The least direct gap within one spin is 5.29 eV, at a point near k = (0.33, 1, −0.33). On this structure r²SCAN's gap is 2.42 eV, from the zone-boundary point k = (0, 1, 0) to a point near k = (0.15, 1, 0.36), and its least direct gap within one spin is 2.54 eV. Here k is in the reciprocal axes of the conventional cell."]}, "run_times": {"this_calculation": ["r²SCAN single point, 22 runs: from 4 s (8 atoms, 32 k-points, light settings) to 14 s (8 atoms, 192 k-points, spin-polarised) on 4 vCPUs (AMD EPYC), summing to 2.4 min.", "r²SCAN single point, 3 runs (spin-polarised): from 5 s (32 atoms, 12 k-points, light settings) to 10 s (16 atoms, 147 k-points) on 16 vCPUs, summing to 22 s.", "r²SCAN relaxation, 4 runs (spin-polarised): from 6 s (8 atoms, 192 k-points, 2 steps) to 16 s (8 atoms, 216 k-points, 2 steps) on 16 vCPUs, summing to 50 s.", "r²SCAN0 single point, 2 runs (spin-polarised): 20 s (8 atoms, 30 k-points) and 47 s (16 atoms, 15 k-points) on 16 vCPUs.", "PBEsol+U single point, 2 runs (spin-polarised): 4 s (16 atoms, 9 k-points) and 5 s (8 atoms, 18 k-points) on 4 vCPUs (AMD EPYC).", "r²SCAN0 single point, 2 runs (spin-polarised): 52 s (8 atoms, 30 k-points) and 4.0 min (16 atoms, 15 k-points) on 16 vCPUs.", "r²SCAN0 relaxation, 2 runs (spin-polarised): 64 s (16 atoms, 15 k-points, 5 steps) and 97 s (8 atoms, 30 k-points, 6 steps) on 16 vCPUs (AMD EPYC).", "r²SCAN single point with band energies, 3 runs (8 atoms, 192 k-points, spin-polarised): from 7 s (bands at 17 k-points) to 10 s (bands at 51 k-points) on 16 vCPUs (AMD EPYC), summing to 26 s.", "r²SCAN0 single point with band energies (8 atoms, 36 k-points, bands at 6 k-points, spin-polarised): 26 s on 16 vCPUs (AMD EPYC).", "Together these used 3.0 vCPU-hours."]}}